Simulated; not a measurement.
{"formula": "Cs3LaTm2Se6", "space_group": "C2/m", "property": "band gap", "method": {"name": "HSE06, without phonons or spin–orbit coupling", "program": "our DFT code", "known_error": "In our tests on six semiconductors with 4f electrons in the core, HSE06's gap was narrower than the measured one, mostly an edge of absorption, by 0.35 eV on average and by up to 0.6."}, "notes": ["HSE06's band edges were sought on its k-mesh, at points where the ground state's bands lie at or near their edges, and where its own levels pointed to a narrower gap. So a place that symmetry doesn't fix is usually taken from those bands, and is only rough.", "Real 4f levels can lie within the gap, and absorb light below it.", "Coordinates of k are in the reciprocal axes of the conventional cell.", "The remaining notes are on the crystal's structure and ground state.", "Tm is calculated as trivalent, with its 4f electrons held in the core, so their moment and levels are left out. Its PAW file is pslibrary's, regenerated with an added f projector that was set by agreement with VASP.", "Tm's empty 4f level may really lie below the conduction band, and narrow the gap."], "structure": {"cell": {"a": 7.364, "b": 12.751, "c": 8.662, "beta": 106.48}, "sites": [["Cs", "2a", 0, 0, 0], ["Cs", "4g", 0, 0.3371, 0], ["La", "2d", 0, 0.5, 0.5], ["Tm", "4h", 0, 0.167, 0.5], ["Se", "4i", 0.2128, 0, 0.6859], ["Se", "8j", 0.2373, 0.3254, 0.6876]], "relaxed_in": "r²SCAN+rVV10", "starting_structure": "a calculated one from the Alexandria database"}, "values": {"band_gap_eV": 2.7, "gap_type": "indirect", "valence_top_at": "Γ", "conduction_bottom_at": "zone-boundary point k = (0, 1, 0)", "least_direct_gap_eV": 3.08, "least_direct_gap_at": "near k = (0.5, 0.39, −0.5)"}, "ground_state": {"method": "r²SCAN+rVV10", "program": "our DFT code", "energy_above_hull_meV_per_atom": 9, "band_gap_eV": 2.24, "magnetic_order_without_4f_moments": "none"}, "run_times": {"this_property": ["Our DFT code, HSE06 single point with band energies (12 atoms, 3×3×3 k-mesh, bands at 7 k-points): 4.3 min on 16 vCPUs (Intel Xeon)."]}}